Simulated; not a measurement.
{"formula": "Er2Ge2O7", "space_group": "P4_12_12", "property": "point defect", "of": {"defect": "V on Er's site"}, "method": {"name": "r²SCAN supercell at one k-point, searched from several starting structures in PBEsol, corrected for its size, and set against HSE06's band edges", "program": "VASP 6.6.1, with our DFT code for the band edges and the permittivity, and pydefect 0.10.1 for the correction", "known_error": "Twenty-nine levels of Ti to Cu, nearly all in tetrahedral semiconductors, were 0.2 eV from measured ones on average, but both in gaps of over 3.5 eV were 0.8 too high; formation energies were 0.5 eV off for Schottky and Frenkel pairs, nearly all in halides, and a like calculation of neutral oxygen vacancies was 0.8 eV off."}, "notes": ["Charges from +2 to −4 were calculated, in a supercell of 88 atoms whose images lie 9.6 Å apart. There, at one mean-value k-point, away from Γ, VASP relaxed 48 defect structures with PBEsol, and then, with r²SCAN, the best at each charge that the defect held. A relaxation stops, often at its first step in the second functional, once it is predicted to gain under 4 meV more in the first or 8 meV in the second, and that gain is counted. One that runs out of steps may have up to 50 meV left. The size correction (after Kumagai and Oba) uses a static permittivity of 10.1 to 11.7 by axis.", "Only the nearest neighbours are listed, so longer bonds may be left out.", "The remaining notes are on the crystal's structure and ground state.", "A real form can lie above another if it is made at high pressure or temperature. DFT can also misrank two forms, as r²SCAN puts rutile above anatase, and hcp Co above bcc.", "Er is calculated as trivalent, with its 4f electrons held in the core, so their moment and levels are left out. Its PAW file is pslibrary's, regenerated with an added f projector that was set by agreement with VASP.", "The gap in r²SCAN is usually too narrow, but the 4f levels that are left out, above all Pr's and Tb's, can really lie inside a wide gap, and make the real one narrower still."], "caution": "Some of these results are doubtful; see the notes after them.", "structure": {"cell": {"a": 6.754, "c": 12.304}, "sites": [["Er", "8b", 0.1265, 0.3546, 0.1145], ["Ge", "8b", 0.1005, 0.151, 0.6315], ["O", "4a", 0.8041, 0.8041, 0], ["O", "8b", 0.0342, 0.0778, 0.872], ["O", "8b", 0.0645, 0.6623, 0.179], ["O", "8b", 0.1432, 0.3192, 0.2942]], "relaxed_in": "r²SCAN", "starting_structure": "a measured one from the Crystallography Open Database"}, "values": {"stable_charges": null, "transition_levels": null, "formation_energy_with_fermi_level_at_valence_band_top_eV": null, "formation_energy_with_fermi_level_in_mid_gap_eV": null}, "ground_state": {"method": "r²SCAN", "program": "our DFT code", "energy_above_hull_meV_per_atom": 16, "magnetic_order_without_4f_moments": "none"}, "notes_on_the_results": {"notes": ["The band edges are HSE06's, by our DFT code, 5.8 eV apart. Aligned by the mean electrostatic potential, HSE06's valence-band top lies 0.79 eV below r²SCAN's, and its conduction-band bottom 0.34 eV above r²SCAN's, whose gap is 4.65 eV with the supercell's settings. The 4f electrons of Er are held in the core, so any band edge, level or trapping that they would bring is left out. Unless it is said below, a deep level stays put while those edges move, so its depth changes by that edge's shift.", "The defect's levels aren't settled, since at a charge of −4 the whole cell rearranged. Started from the same rearrangement, the perfect supercell gains nothing that matters in PBEsol, so the rearrangement is the defect's own, and reaches too far for this cell.", "The study goes on without counting those runs of the defect, so none of the numbers below is settled. As the Fermi level rises through the gap, the defect's charge goes from +2 to +1, then 0, then −1, then −2. (+2/+1) lies 1.32 eV above the valence-band top and 4.45 eV below the conduction-band bottom. (+1/0) lies 2.43 eV above the valence-band top and 3.35 eV below the conduction-band bottom. (0/−1) lies 4.43 eV above the valence-band top and 1.34 eV below the conduction-band bottom. (−1/−2) lies 5.01 eV above the valence-band top and 0.76 eV below the conduction-band bottom.", "At a charge of +2, it has 6 O at 1.87 to 2.10 Å, where Er had 7 O at 2.20 to 2.52 Å (of which 1 O is now 2.77 Å away). At a charge of +1, with one unpaired electron and 89% of the atoms' spin on one V, it has 6 O at 1.94 to 2.12 Å, where Er had 7 O at 2.20 to 2.52 Å (of which 1 O is now 3.10 Å away). At a charge of 0, with two unpaired electrons and 96% of the atoms' spin on one V, it has 7 O at 2.05 to 2.56 Å, where Er had 7 O at 2.20 to 2.52 Å. At a charge of −1, with three unpaired electrons and 96% of the atoms' spin on one V, it has 6 O at 2.14 to 2.33 Å, where Er had 7 O at 2.20 to 2.52 Å (of which 1 O is now 3.12 Å away). At a charge of −2, with two unpaired electrons and 94% of the atoms' spin on one V, it has 6 O at 1.82 to 2.21 Å, where Er had 7 O at 2.20 to 2.52 Å (of which 1 O is now 3.63 Å away), and 2 O atoms have moved 1.1 to 1.3 Å off their sites.", "Formation energy, not settled: 1.05 eV with the Fermi level in mid-gap (−2.70 eV at the valence-band top and −1.04 eV at the conduction-band bottom), under the conditions of growth that favour the defect most, with chemical potentials, counted from the elements at 0 K, of −2.70 eV for V and −6.33 eV for Er, in equilibrium with elemental Ge, solid GeO₂ from the Materials Project and solid ErVO₄ from the Materials Project. Where the energy is below zero, the defect would form until it had moved the Fermi level.", "At a charge of +1 the defect can capture an electron from the conduction-band bottom, which frees 3.35 eV. Its luminescence isn't settled, since its levels aren't, so these numbers are only for information. The atoms then move, by 3.9 amu^½ Å in mass-weighted distance, and give 0.96 eV to phonons, so the emission peaks at 2.38 eV. Of that relaxation, 0.34 eV is the correction for the cell's size, mostly for the ions' polarisation beyond it. The motion and its forces are only those within the cell. By the forces that set off that motion, the phonons' mean energy is 76 meV, and so the Huang–Rhys factor is 13. That makes the band 0.64 eV wide at half its height in the cold, and 0.67 eV at 300 K. The two states' parabolas cross 1.5 eV up, which is the classical barrier to capture without light. Any error in HSE06's gap passes into these energies.", "At a charge of −4 at least one starting structure didn't settle, or rearranged the whole cell, and is left out. Where V has a partly filled d or f shell, its levels are less sure, since r²SCAN misplaces such a shell.", "These further numbers aren't settled. Another state at a charge of −4 isn't counted, since the whole cell rearranged. If it is counted, then by r²SCAN's own states, at +2, +1, 0, −1, −2, −3 and −4, (−2/−4) lies 0.61 eV below the conduction-band bottom.", "The remaining notes are on the crystal's structure and ground state.", "The crystal lies 16 meV per atom above another structure of this formula, one built by analogy with a form of Ho₂Ge₂O₇, in space group Fd-3m."]}, "run_times": {"this_property": ["Our DFT code, r²SCAN single point (44 atoms, 16 k-points): 27 s on 4 vCPUs (Intel Xeon).", "Our DFT code, HSE06 single point (44 atoms, 8 k-points): 1.7 min on 16 vCPUs (Intel Xeon).", "Our DFT code, r²SCAN single point with band energies (44 atoms, 75 k-points, bands at 4 k-points): 20 s on 16 vCPUs (Intel Xeon).", "Our DFT code, r²SCAN DFPT Γ-point phonons, permittivity and Born charges with their ground state (44 atoms, 16 k-points, 72-point k-mesh for the field's response in a reduced basis): 38 min on 16 vCPUs (Intel Xeon).", "pydefect, finite-size charge corrections, 49 runs: 2 to 4 s each on 4 vCPUs, summing to 1.9 min.", "Its runs, timed or not, include those on the perfect crystal, and any on an element, but not those behind its hull of competing phases."]}}